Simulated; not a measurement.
{"formula": "Hf2TaInC2", "space_group": "P6_3/mmc", "property": "relaxed structure and formation energy", "method": {"name": "r²SCAN", "program": "dft", "known_error": "On alloys and other crystals with few anions or none in our tests, it missed measured formation enthalpies by 0.05 eV per atom and volumes by 1.5% on average. Its competing phases and elements may have used any of our builds. Put on one zero, their energies agreed within 0.13 meV per atom in nine of ten, but about one magnetic run in fifty ended in another state."}, "notes": ["A learned potential took the relaxation's first steps, and DFT finished it. No distortion of lower symmetry was looked for, except any that an order of spins or orbitals brings, so the crystal may be unstable against one.", "The values with spin–orbit coupling rest on a further run, with no atom moved. All the others leave it out.", "The hull is built from a list of measured and predicted phases of these elements, in the same method. Most of those were relaxed by a learned potential and then loosely by DFT, which in a few left the potential's cell as it was.", "In our tests the cohesive energies of 22 transition metals missed by 0.4 eV per atom on average, and a compound carries its elements' errors in proportion.", "The states at the Fermi level are averaged over about 0.1 eV.", "Our list of phases has no other structure of this formula, so none was compared."], "structure": {"cell": {"a": 3.277, "c": 19.679}, "sites": [["Hf", "4f", "1/3", "2/3", 0.1239], ["Ta", "2a", 0, 0, 0], ["In", "2b", 0, 0, 0.25], ["C", "4f", "1/3", "2/3", 0.5652]], "relaxed_in": "r²SCAN", "before_relaxation": {"source": "a calculated one, made by putting other elements into a structure from the Materials Project or the Crystallography Open Database and relaxing it with the learned potential PET-OMat", "space_group": "P6_3/mmc", "cell": {"a": 3.276, "c": 19.867}, "sites": [["Hf", "4f", "1/3", "2/3", 0.1243], ["Ta", "2a", 0, 0, 0], ["In", "2b", 0, 0, 0.25], ["C", "4f", "1/3", "2/3", 0.5645]]}}, "values": {"formation_energy_eV_per_atom": -0.823, "energy_above_hull_meV_per_atom": 3, "cohesive_energy_eV_per_atom": 7.21, "band_gap_eV": 0.0, "states_at_fermi_level_per_eV_per_atom": 0.23, "unenhanced_sommerfeld_coefficient_mJ_per_K2_per_mol_of_atoms": 0.55, "density_g_per_cm3": 12.28, "volume_Å3_per_atom": 15.25, "magnetic_order": "none", "formation_energy_with_spin_orbit_eV_per_atom": -0.827, "band_gap_with_spin_orbit_eV": 0.0, "states_at_fermi_level_with_spin_orbit_per_eV_per_atom": 0.22, "dimensions_of_bonding": 3, "is_polar": false, "nearest_neighbours_Å": {"Hf–C": 2.22, "Ta–C": 2.29, "Hf–In": 3.12}, "neighbours": {"Hf": "3 C at 2.22 Å, 3 Ta at 3.09 Å, 3 In at 3.12 Å and 6 Hf at 3.28 Å", "Ta": "6 C at 2.29 Å, 6 Hf at 3.09 Å and 6 Ta at 3.28 Å [TaC₆ octahedron]", "In": "6 Hf at 3.12 Å and 6 In at 3.28 Å [anticuboctahedron]", "C": "3 Hf at 2.22 Å and 3 Ta at 2.29 Å [CHf₃Ta₃ octahedron, angles 87 to 95°]"}, "lowest_mixture_of_other_formulas": [{"formula": "Hf3InC2", "space_group": "P6_3/mmc", "share_of_atoms": 0.538, "formation_energy_eV_per_atom": -0.935, "structure_is_from": "Alexandria"}, {"formula": "Ta2C", "space_group": "P-3m1", "share_of_atoms": 0.231, "formation_energy_eV_per_atom": -0.698, "structure_is_from": "the Materials Project"}, {"formula": "Hf5TaC6", "space_group": "C2/m", "share_of_atoms": 0.154, "formation_energy_eV_per_atom": -1.049, "structure_is_from": "Alexandria"}, {"formula": "In", "share_of_atoms": 0.077}], "energy_above_that_mixture_meV_per_atom": 3}, "notes_on_the_results": {"notes": ["Through its 3 C, Hf shares edges with 3 Ta, and corners with 6 Hf (Hf–C–Hf 95°) and 3 Ta. Through its 6 C, Ta shares edges with 6 Hf and 6 Ta, and corners with 6 Hf. That count leaves out In.", "The formation energy is relative to hcp Hf, bcc Ta, tetragonal In and graphite.", "No lower state came from starting with parallel or opposed spins.", "Its electrons could fill whole bands, but these overlap the next by at least 0.90 eV."]}, "run_times": {"relaxation_and_ground_state": ["The learned potential PET-MAD, first guess at the structure, which DFT may not use (12 atoms): 12 s on 4 vCPUs (Intel Xeon).", "r²SCAN single point, 8 runs (12 atoms): from 11 s (242 k-points, light settings) to 23 s (242 k-points, spin-polarised, light settings) on 4 vCPUs (AMD EPYC), summing to 2.4 min.", "r²SCAN single point, 2 runs (24 atoms, 108 k-points, spin-polarised, light settings): 22 to 24 s each on 16 vCPUs (AMD EPYC).", "r²SCAN relaxation, 2 runs (12 atoms): 9 s (288 k-points, 5 steps) and 12 s (675 k-points, 4 steps) on 16 vCPUs (AMD EPYC).", "r²SCAN single point with band energies (12 atoms, 288 k-points, bands at 138 k-points): 14 s on 16 vCPUs (AMD EPYC).", "r²SCAN single point with density of states (12 atoms, 162 k-points, 1,296-point k-mesh for the density of states): 31 s on 4 vCPUs (AMD EPYC).", "r²SCAN+SOC single point with density of states (12 atoms, 162 k-points, 1,296-point k-mesh for the density of states): 29 s on 16 vCPUs (AMD EPYC).", "Together these used 42 vCPU-minutes."]}}